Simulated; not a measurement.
{"series": "Ru in place of Al at the asymmetric 35.4° boundary (1 -4 1)/(-11 -4 5) (Σ27) of RuAl (CsCl type)", "what_changes": "the coverage", "about": "These values are gathered from the members' own records, and the series may have further members that aren't given here. A pair of members is compared in the methods that have both. The methods disagree on it if two put it in opposite orders, each by more than any stated margin, and it's otherwise too close to tell if one is within that margin. Signs are counted likewise. A percentage is null where the mean size is within the margin. Agreement between methods doesn't show that they're right.", "quantities": [{"quantity": "the added specific resistance at 300 K, in fΩ m²", "methods_and_checks": ["Plane-wave DFT, of one flat boundary in a small repeat, which r²SCAN relaxed from learned potentials' proposals. Clean, it has about 1.7 fΩ m² in r²SCAN. A resistance is from the Landauer transmission, and leaves out the perfect crystals' ballistic one. We found no usable measurement of what a known amount of an impurity adds to a boundary's resistance. On elemental metals' clean boundaries this method missed its lab check, as in earlier studies, since real polycrystals resisted up to several times as much. These energies haven't been compared with measurements."], "members": [{"member": "1.77 per nm²", "note": "The added resistance includes any change of the host's own form, which wasn't told apart from the guests' effect. Moments lower the guest's cell of the bulk by 0.44 eV in r²SCAN (with up to 1.4 μB), 0.11 eV in PBEsol (with up to 1.2 μB) and 0.19 eV in RPBE (with up to 1.3 μB). Every method finds them, so they may well be real. The energy takes that state, unrelaxed, but the structure and the resistance are those of the higher state without spin.", "r²SCAN": 0.22, "PBEsol": 0.19, "LAK": 0.24}, {"member": "3.53 per nm²", "note": "The added resistance includes any change of the host's own form, which wasn't told apart from the guests' effect. Moments lower the guest's cell of the bulk by 0.44 eV in r²SCAN (with up to 1.4 μB), 0.11 eV in PBEsol (with up to 1.2 μB) and 0.19 eV in RPBE (with up to 1.3 μB). Every method finds them, so they may well be real. The energy takes that state, unrelaxed, but the structure and the resistance are those of the higher state without spin.", "r²SCAN": 0.115, "PBEsol": 0.109, "LAK": 0.115}, {"member": "7.06 per nm²", "note": "The added resistance includes any change of the host's own form, which wasn't told apart from the guests' effect. Moments lower the guest's cell of the bulk by 0.44 eV in r²SCAN (with up to 1.4 μB), 0.11 eV in PBEsol (with up to 1.2 μB) and 0.19 eV in RPBE (with up to 1.3 μB). Every method finds them, so they may well be real. The energy takes that state, unrelaxed, but the structure and the resistance are those of the higher state without spin.", "r²SCAN": 0.3, "PBEsol": 0.3, "LAK": 0.29}], "agreement": {"margin": 0.03, "all methods": {"on_each_member's_sign": {"agree": 3, "disagree": 0}, "on_each_pair's_order": {"agree": 3, "disagree": 0}}, "PBEsol against r²SCAN": {"on_each_member's_sign": {"agree": 3, "disagree": 0}, "on_each_pair's_order": {"agree": 3, "disagree": 0}, "mean_difference": -0.012, "mean_absolute_difference_as_percent_of_the_mean_size": 5.7, "mean_absolute_difference_in_changes_between_members_as_percent_of_their_mean_size": 16.2}, "LAK against r²SCAN": {"on_each_member's_sign": {"agree": 3, "disagree": 0}, "on_each_pair's_order": {"agree": 3, "disagree": 0}, "mean_difference": 0.00333, "mean_absolute_difference_as_percent_of_the_mean_size": 4.7, "mean_absolute_difference_in_changes_between_members_as_percent_of_their_mean_size": 16.2}}}, {"quantity": "the segregation energy from the bulk, in eV for each guest, which favours the boundary if negative", "methods_and_checks": ["Plane-wave DFT, of one flat boundary in a small repeat, which r²SCAN relaxed from learned potentials' proposals. Clean, it has about 1.7 fΩ m² in r²SCAN. A resistance is from the Landauer transmission, and leaves out the perfect crystals' ballistic one. We found no usable measurement of what a known amount of an impurity adds to a boundary's resistance. On elemental metals' clean boundaries this method missed its lab check, as in earlier studies, since real polycrystals resisted up to several times as much. These energies haven't been compared with measurements."], "members": [{"member": "1.77 per nm²", "note": "The added resistance includes any change of the host's own form, which wasn't told apart from the guests' effect. Moments lower the guest's cell of the bulk by 0.44 eV in r²SCAN (with up to 1.4 μB), 0.11 eV in PBEsol (with up to 1.2 μB) and 0.19 eV in RPBE (with up to 1.3 μB). Every method finds them, so they may well be real. The energy takes that state, unrelaxed, but the structure and the resistance are those of the higher state without spin.", "r²SCAN": -0.54, "PBEsol": -0.86, "RPBE": -0.71}, {"member": "3.53 per nm²", "note": "The added resistance includes any change of the host's own form, which wasn't told apart from the guests' effect. Moments lower the guest's cell of the bulk by 0.44 eV in r²SCAN (with up to 1.4 μB), 0.11 eV in PBEsol (with up to 1.2 μB) and 0.19 eV in RPBE (with up to 1.3 μB). Every method finds them, so they may well be real. The energy takes that state, unrelaxed, but the structure and the resistance are those of the higher state without spin.", "r²SCAN": -0.52, "PBEsol": -0.83, "RPBE": -0.7}, {"member": "7.06 per nm²", "note": "The added resistance includes any change of the host's own form, which wasn't told apart from the guests' effect. Moments lower the guest's cell of the bulk by 0.44 eV in r²SCAN (with up to 1.4 μB), 0.11 eV in PBEsol (with up to 1.2 μB) and 0.19 eV in RPBE (with up to 1.3 μB). Every method finds them, so they may well be real. The energy takes that state, unrelaxed, but the structure and the resistance are those of the higher state without spin.", "r²SCAN": -0.47, "PBEsol": -0.81, "RPBE": -0.67}], "agreement": {"margin": 0.1, "all methods": {"on_each_member's_sign": {"agree": 3, "disagree": 0}, "on_each_pair's_order": {"agree": 0, "disagree": 0, "too_close_to_tell": 3}}, "PBEsol against r²SCAN": {"on_each_member's_sign": {"agree": 3, "disagree": 0}, "on_each_pair's_order": {"agree": 0, "disagree": 0, "too_close_to_tell": 3}, "mean_difference": -0.323, "mean_absolute_difference_as_percent_of_the_mean_size": 63.4, "mean_absolute_difference_in_changes_between_members_as_percent_of_their_mean_size": null}, "RPBE against r²SCAN": {"on_each_member's_sign": {"agree": 3, "disagree": 0}, "on_each_pair's_order": {"agree": 0, "disagree": 0, "too_close_to_tell": 3}, "mean_difference": -0.183, "mean_absolute_difference_as_percent_of_the_mean_size": 35.9, "mean_absolute_difference_in_changes_between_members_as_percent_of_their_mean_size": null}}}]}